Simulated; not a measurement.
{"formula": "Rh2Zn11", "space_group": "I-43m", "property": "core-level shift in X-ray photoemission", "of": {"line": "Zn 2p", "reference": "zinc, in space group 194"}, "method": {"name": "r²SCAN without spin–orbit coupling, with a core electron lifted to the Fermi level on one atom in a supercell of 26 atoms, and the valence electrons relaxed (ΔSCF). Our own script subtracts the reference crystal's result", "program": "VASP 6.6.1", "known_error": "In our tests on 43 lines of metals it missed the measured shifts by 0.3 eV on average, and Pd's and Pt's in intermetallics were about 0.6 too high."}, "notes": ["The sites of Zn are numbered as the structure lists them, and a value without a site is the mean over its atoms.", "A positive shift is a higher binding energy than the reference's. The initial-state part is from the level's depth in the ground state, and the screening part is positive where the hole is screened less well than in the reference. Satellites, vibrations and surfaces are left out.", "The level's depth is from the crystal's own cell, and the screening part from two runs of the supercell with the same settings, with the hole and without. There the hole's atom is a species of its own, and the others may have softer PAW files.", "The reference was calculated at its measured structure."], "values": {"binding_energy_from_the_fermi_level_eV": 1021.43, "binding_energy_shift_eV": -0.37, "initial_state_part_eV": -0.38, "screening_part_eV": 0.02, "binding_energy_from_the_fermi_level_by_site_eV": {"Zn1": 1021.44, "Zn2": 1021.54, "Zn3": 1021.38}, "binding_energy_shift_by_site_eV": {"Zn1": -0.36, "Zn2": -0.26, "Zn3": -0.42}, "initial_state_part_by_site_eV": {"Zn1": -0.39, "Zn2": -0.26, "Zn3": -0.45}, "screening_part_by_site_eV": {"Zn1": 0.03, "Zn2": 0.0, "Zn3": 0.02}, "counted_from": "the Fermi level", "reference_counted_from": "the Fermi level"}, "structure": {"cell": {"a": 8.987}, "sites": [["Rh", "8c", 0.1725, 0.1725, 0.1725], ["Zn", "8c", 0.3934, 0.3934, 0.3934], ["Zn", "12e", 0.3557, 0, 0], ["Zn", "24g", 0.1906, 0.1906, 0.4583]], "relaxed_in": "r²SCAN", "starting_structure": "a calculated one from the Materials Project"}, "ground_state": {"method": "r²SCAN", "program": "our DFT code", "energy_above_hull_meV_per_atom": 0, "magnetic_order": "none"}, "run_times": {"this_property": ["VASP, r²SCAN ground state with its core levels, 2 runs: 24 s (2 atoms, 8,750 k-points) and 32 min (26 atoms, 7×7×7 k-mesh) on 16 vCPUs (AMD EPYC).", "VASP, r²SCAN ΔSCF core-level binding energy from a ground state and a core-hole run, 4 runs (4×4×4 k-mesh): from 3.6 min to 5.4 min (both of those: 26 atoms) on 16 vCPUs (AMD EPYC), summing to 17 min.", "Together these used 13 vCPU-hours.", "Its runs, timed or not, include those on its reference."]}}